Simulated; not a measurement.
{"formula": "Y3Zr7Ir4", "space_group": "C2/m", "property": "Mössbauer parameters", "of": {"nucleus": "193Ir"}, "method": {"name": "r²SCAN", "program": "dft", "known_error": "These runs use's own PAW data, which differ from the ground state's."}, "notes": ["Spin–orbit coupling is left out, which can move the gradients at and beside Ir. In our tests it moved some heavy elements' by next to nothing, and Bi's in Bi₂Se₃ by over half."], "values": {"sites": {"Ir1": {"isomer_shift_mm_per_s": 2.27, "quadrupole_splitting_mm_per_s": 0.87, "Vzz_1e21_V_per_m2": 5.49, "asymmetry": 0.39, "Vzz_axis": "at 59° to its shortest bond (to Zr)"}, "Ir2": {"isomer_shift_mm_per_s": 2.54, "quadrupole_splitting_mm_per_s": -1.18, "Vzz_1e21_V_per_m2": -7.66, "asymmetry": 0.11, "Vzz_axis": "at 62° to its shortest bond (to Zr)"}}, "mean_isomer_shift_mm_per_s": 2.41}, "structure": {"cell": {"a": 16.79, "b": 4.499, "c": 10.198, "beta": 125.3}, "sites": [["Y", "2a", 0, 0, 0], ["Y", "4i", 0.3108, 0, 0.3094], ["Zr", "2c", 0, 0, 0.5], ["Zr", "4i", 0.1618, 0, 0.4213], ["Zr", "4i", 0.3085, 0, 0.9629], ["Zr", "4i", 0.4946, 0, 0.7094], ["Ir", "4i", 0.1123, 0, 0.8455], ["Ir", "4i", 0.3323, 0, 0.7149]], "relaxed_in": "r²SCAN", "starting_structure": "a calculated one from the Alexandria database"}, "ground_state": {"method": "r²SCAN", "program": "dft", "energy_above_hull_meV_per_atom": 73, "magnetic_order": "none"}, "notes_on_the_results": {"notes": ["The parameters are for atoms at rest. Velocities are for the γ ray of 73 keV. The splitting has the sign of eQVzz, for the ground level's tabulated quadrupole moment Q of +751 mb (Stone, IAEA, INDC(NDS)-0833, 2021). A site's number counts its element's sites in the structure's order.", "By Löwdin's projections in the DFT code, Ir1's d orbitals hold 7.97 electrons, and dxy + dx²−y² − (dxz + dyz)/2 − dz² is +0.02, with z along the axis of Vzz; Ir2's d orbitals hold 8.04 electrons, and dxy + dx²−y² − (dxz + dyz)/2 − dz² is −0.02, with z along the axis of Vzz. These counts move charge from anions to cations, so they compare only between sites with like neighbours, and to about 0.03 electron. A positive imbalance makes Vzz more positive, but uneven p orbitals, which aren't counted, often outweigh it.", "The isomer shift is against Ir metal, from the density at the nucleus by a straight line that is fitted to the measured shifts of 7 sites. So few sites make the known error itself unsure, and five of them are complex ions, which we calculated in salts of our own choice."]}, "run_times": {"this_property": ["r²SCAN single point with electric field gradients (14 atoms, 675 k-points): 59 s on 16 vCPUs (Intel Xeon).", "r²SCAN single point with electric field gradients on a coarser k-mesh as a check (14 atoms, 288 k-points): 1.9 min on 4 vCPUs (Intel Xeon).", "r²SCAN single point (14 atoms, 288 k-points): 23 s on 16 vCPUs (AMD EPYC).", "Together these used 29 vCPU-minutes."]}}